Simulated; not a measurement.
{"formula": "V3Fe4", "space_group": "R-3", "property": "magnetic moments under pressure", "method": {"name": "r²SCAN, from cells of slightly less and more volume with the shape and atoms relaxed, at 0 K", "program": "dft", "known_error": "In our tests of r²SCAN on three strongly magnetic metals, the net moment's fall with pressure was within 12% of the measured one in two of them, but three times too small in YFe₂, and in 29 crystals whose d ln m/d ln V was 1 or more, another meta-GGA found no magnetic order in half, and typically differed by a factor of two in the rest."}, "notes": ["r²SCAN can give V, Cr or Mn moments that are too large, or that the real metal lacks, and may then make it far too soft. In one test, on ten metals in which a third or more of the atoms were of those elements and had at least 1 μB, three bulk moduli were 24 to 43% below the measured ones, and the rest within 18%.", "The remaining notes are on the crystal's structure and ground state.", "r²SCAN puts the magnetic metals Cr, Fe and Co too low in energy beside many of their compounds, so one that has been made can seem unstable, most of all where that element is among its competing phases.", "r²SCAN can give a metal moments that are too large, or that the real one lacks, and can choose the wrong order."], "structure": {"cell": {"a": 10.939, "c": 5.066}, "sites": [["V", "18f", 0.0463, 0.2356, 0.1707], ["Fe", "3a", 0, 0, 0], ["Fe", "3b", 0, 0, 0.5], ["Fe", "18f", 0.0478, 0.2389, 0.6677]], "relaxed_in": "r²SCAN", "starting_structure": "a calculated one from the Alexandria database"}, "values": {"log_moment_slope_with_log_volume": 1.94, "hydrostatic_bulk_modulus_GPa": 129}, "ground_state": {"method": "r²SCAN", "program": "dft", "energy_above_hull_meV_per_atom": 45, "magnetic_order": "ferrimagnetic"}, "notes_on_the_results": {"notes": ["With 2% less and more volume (steps of 0.02 in ln V), and the shape and atoms relaxed, in the same magnetic order, the pressure changes by +2.64 and −2.54 GPa, which is a bulk modulus of 129 GPa. Each 1% of volume changes a by 0.33% and c by 0.34%.", "The integral of the spin density's size, which is 2.23 μB per atom, changes by −4.09% when squeezed and by +3.65% when stretched, so d ln m/d ln V is 1.94. The net moment changes by −0.011 and +0.017 μB per formula unit."]}, "run_times": {"this_property": ["r²SCAN relaxation in a fixed cell, 5 runs (14 atoms, 640 k-points, spin-polarised): from 25 s (1 step) to 52 s (3 steps) on 16 vCPUs, summing to 3.2 min."]}}